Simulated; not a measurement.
{"material": "amorphous B₀.₆Nb₀.₄O₁.₉ on 4H-SiC", "family": "amorphous insulators on GaN and silicon carbide", "design": {"channel": "4H-SiC", "host": "B", "guest": "Nb", "share": 0.4, "nitrogen": 0}, "what": "one cell of amorphous B₀.₆Nb₀.₄O₁.₉", "formula": "Nb16B24O76", "method": "Quenched from the melt with the learned potential PET-MAD, which also gave the vibrations, and relaxed with its cell in r²SCAN (our DFT code). The gap with vibrations is from one snapshot, so its difference from the gap at rest is noisy. A gap is at Γ. It passes over one filled level for every 20 anions, and up to as many empty ones that are spread over fewer than ten atoms. The optical permittivity is from r²SCAN in VASP.", "check_against_measurements": {"summary": "Barriers for holes were compared with 18 photoemission values from three groups, mostly of simple oxides on GaN. A change of insulator within one group's values was 0.63 eV off, against 1.03 eV for predicting no change, but among the metal oxides alone it was hardly better than predicting no change. Barriers for electrons failed the same check (1.6 eV off, no better than no change), and oxynitrides, the interface's own dipole and the other properties are unchecked.", "properties": {"barrier for holes": {"bar": "missed, with an error in a change of 0.63 eV, where 0.5 was allowed and predicting no change gives 1.03", "least_change_taken_as_resolved": "0.65 eV"}}, "failed": {"barrier for electrons": "an error in a change of 1.63 eV, against a bar of 0.50 and 1.60 for predicting no change"}}, "known_limit": "Against 12 measured cases on GaN and SiC, ten of this method's conduction edges were within about 0.8 eV, as often high as low. MgO's was about 3 eV too low, and that of an oxide of Al and Ti 1.5 eV too high. So a change in the barrier for electrons between insulators was no better than predicting none.", "caveats": ["By our own rule, a cell is partly crystallised if its cations' strongest Bragg peak is over half a perfect crystal's. Glassy ones have 0.15 to 0.4 of it, and some lie between.", "The hybrid's gaps of these glasses can miss those of real films by about 2 eV either way. Silica's is 9.9 eV against a measured 8.9 (Afanas'ev and Stesmans, 2000), and MgO's barriers on GaN are 2.3 eV for holes and 0.1 for electrons, against a measured 1.2 and 2.8 (Supardan and colleagues, 2019)."], "quench_ps": 14.1, "partly_crystallised": false, "density_g_cm3": 2.881, "optical_permittivity_zz": 3.229, "gap_ev": {"r2scan": 3.459, "hse06": 4.576, "dielectric_dependent_pbe0": 5.912, "dielectric_dependent_pbe0_with_vibrations": 5.657}, "cations": {"B": {"anions_around": 3.042, "median_bond_angstrom": 1.371}, "Nb": {"anions_around": 5.562, "median_bond_angstrom": 1.96}}, "largest_force_left_ev_angstrom": 0.95, "structure_from_learned_potential": {"lattice_angstrom": [[12.079, 0.0, 0.0], [0.0, 12.079, 0.0], [0.0, 0.0, 12.079]], "sites_fractional": [["B", 0.063, 0.6291, 0.8252], ["O", 0.4031, 0.042, 0.6747], ["O", 0.5274, 0.463, 0.811], ["O", 0.7979, 0.4283, 0.1673], ["O", 0.8236, 0.6056, 0.3238], ["O", 0.4129, 0.0273, 0.2346], ["B", 0.5176, 0.4641, 0.3291], ["B", 0.0835, 0.2547, 0.1555], ["O", 0.4909, 0.5458, 0.2542], ["Nb", 0.4802, 0.142, 0.8125], ["O", 0.0649, 0.4208, 0.9774], ["O", 0.5844, 0.9121, 0.0267], ["Nb", 0.0879, 0.5427, 0.0741], ["Nb", 0.7125, 0.5194, 0.6146], ["O", 0.3673, 0.569, 0.8687], ["O", 0.9142, 0.5885, 0.0307], ["O", 0.0539, 0.1742, 0.6308], ["Nb", 0.2917, 0.9148, 0.6588], ["O", 0.0418, 0.2127, 0.2534], ["O", 0.7806, 0.2936, 0.4416], ["B", 0.778, 0.0585, 0.4484], ["B", 0.7739, 0.3005, 0.7452], ["O", 0.0279, 0.8387, 0.3729], ["O", 0.8216, 0.5551, 0.5106], ["B", 0.3595, 0.7804, 0.0539], ["B", 0.065, 0.3079, 0.9736], ["O", 0.4407, 0.4449, 0.4109], ["O", 0.8575, 0.124, 0.508], ["O", 0.4485, 0.0224, 0.9289], ["O", 0.4103, 0.6941, 0.1004], ["O", 0.7421, 0.605, 0.7333], ["O", 0.1454, 0.6509, 0.7496], ["O", 0.0476, 0.0774, 0.3938], ["O", 0.9899, 0.9578, 0.6087], ["Nb", 0.1838, 0.1049, 0.8717], ["Nb", 0.8197, 0.6169, 0.888], ["O", 0.2688, 0.7665, 0.988], ["O", 0.2146, 0.0583, 0.0183], ["O", 0.2385, 0.8062, 0.5525], ["B", 0.8666, 0.2414, 0.4841], ["B", 0.8615, 0.8686, 0.132], ["O", 0.7124, 0.2999, 0.8377], ["Nb", 0.9369, 0.092, 0.7098], ["O", 0.5127, 0.1933, 0.2852], ["O", 0.7166, 0.5034, 0.9312], ["O", 0.1145, 0.2504, 0.8927], ["Nb", 0.4065, 0.5316, 0.1242], ["B", 0.7176, 0.0202, 0.8184], ["O", 0.7785, 0.7499, 0.9136], ["O", 0.2392, 0.5394, 0.086], ["B", 0.4336, 0.1404, 0.2334], ["B", 0.4319, 0.5127, 0.7894], ["Nb", 0.4015, 0.5346, 0.5311], ["Nb", 0.9743, 0.9593, 0.4605], ["O", 0.0183, 0.254, 0.0648], ["B", 0.8754, 0.559, 0.4097], ["O", 0.7514, 0.3772, 0.6634], ["O", 0.1911, 0.8827, 0.1854], ["Nb", 0.8142, 0.5868, 0.1646], ["B", 0.1794, 0.4053, 0.475], ["B", 0.3, 0.2934, 0.1657], ["O", 0.6634, 0.3283, 0.0657], ["B", 0.051, 0.4723, 0.328], ["O", 0.0858, 0.6844, 0.1687], ["O", 0.9644, 0.2926, 0.5019], ["O", 0.3506, 0.1884, 0.1648], ["O", 0.3771, 0.6786, 0.4817], ["O", 0.6889, 0.6362, 0.1235], ["O", 0.7323, 0.2512, 0.2281], ["O", 0.3939, 0.1792, 0.5288], ["O", 0.3594, 0.3849, 0.1791], ["O", 0.1525, 0.319, 0.5431], ["O", 0.2593, 0.0332, 0.5508], ["O", 0.686, 0.0957, 0.4061], ["O", 0.3927, 0.893, 0.0657], ["O", 0.6115, 0.4062, 0.3244], ["Nb", 0.2632, 0.6837, 0.8542], ["O", 0.5685, 0.5421, 0.5636], ["O", 0.8845, 0.7656, 0.177], ["Nb", 0.6447, 0.2514, 0.362], ["Nb", 0.6137, 0.3856, 0.9299], ["O", 0.2067, 0.976, 0.7793], ["O", 0.958, 0.6068, 0.8028], ["O", 0.4978, 0.4748, 0.0248], ["O", 0.7418, 0.9827, 0.9227], ["O", 0.4227, 0.8437, 0.5823], ["O", 0.8603, 0.229, 0.7314], ["O", 0.7621, 0.9038, 0.0993], ["O", 0.1866, 0.0828, 0.2593], ["O", 0.8215, 0.9528, 0.4307], ["O", 0.1079, 0.6385, 0.932], ["O", 0.5011, 0.2343, 0.6838], ["O", 0.0192, 0.0683, 0.8307], ["O", 0.3109, 0.169, 0.826], ["B", 0.6956, 0.9329, 0.0121], ["B", 0.0925, 0.1265, 0.3023], ["O", 0.0368, 0.4802, 0.2141], ["O", 0.1889, 0.295, 0.146], ["O", 0.619, 0.0675, 0.7922], ["O", 0.3861, 0.5162, 0.686], ["B", 0.4811, 0.9459, 0.0008], ["O", 0.509, 0.2525, 0.9094], ["B", 0.7329, 0.3366, 0.1548], ["B", 0.3482, 0.776, 0.5335], ["Nb", 0.2766, 0.0096, 0.1553], ["B", 0.0574, 0.2598, 0.5587], ["O", 0.9813, 0.5183, 0.4045], ["O", 0.8012, 0.0151, 0.7409], ["O", 0.5635, 0.271, 0.501], ["O", 0.2562, 0.4786, 0.5126], ["B", 0.4889, 0.2296, 0.5714], ["O", 0.96, 0.9315, 0.1382], ["O", 0.1403, 0.4161, 0.3682], ["Nb", 0.0453, 0.8191, 0.2156], ["B", 0.3514, 0.0912, 0.5821], ["O", 0.326, 0.7899, 0.7703]]}, "structure_after_r2scan": {"lattice_angstrom": [[11.418, 0.447, -0.257], [0.447, 12.168, 0.337], [-0.257, 0.337, 12.322]], "sites_fractional": [["B", 0.0474, 0.5857, 0.8438], ["O", 0.3811, 0.0423, 0.6765], ["O", 0.5333, 0.4688, 0.8051], ["O", 0.8027, 0.4338, 0.1736], ["O", 0.7919, 0.5929, 0.3367], ["O", 0.4359, 0.0186, 0.1972], ["B", 0.5131, 0.4548, 0.3384], ["B", 0.0849, 0.2677, 0.1667], ["O", 0.4793, 0.5427, 0.2651], ["Nb", 0.4776, 0.145, 0.799], ["O", 0.0559, 0.4367, 0.9946], ["O", 0.565, 0.8579, 0.9547], ["Nb", 0.0786, 0.5571, 0.0856], ["Nb", 0.7153, 0.542, 0.624], ["O", 0.3827, 0.6067, 0.8498], ["O", 0.9021, 0.6008, 0.0446], ["O", 0.0897, 0.1887, 0.6872], ["Nb", 0.2429, 0.9361, 0.6776], ["O", 0.0486, 0.2214, 0.2624], ["O", 0.7984, 0.2883, 0.4447], ["B", 0.8386, 0.0492, 0.4681], ["B", 0.7789, 0.3086, 0.7435], ["O", 0.0585, 0.8515, 0.3472], ["O", 0.8295, 0.5798, 0.5262], ["B", 0.3514, 0.7814, 0.0357], ["B", 0.0478, 0.3275, 0.9866], ["O", 0.4528, 0.4472, 0.4328], ["O", 0.8932, 0.1245, 0.5346], ["O", 0.4542, 0.0342, 0.9198], ["O", 0.4047, 0.6943, 0.094], ["O", 0.7261, 0.6239, 0.7414], ["O", 0.1411, 0.5683, 0.7802], ["O", 0.0687, 0.0721, 0.389], ["O", 0.0617, 0.9719, 0.636], ["Nb", 0.1682, 0.148, 0.8525], ["Nb", 0.797, 0.617, 0.8982], ["O", 0.2585, 0.7698, 0.9657], ["O", 0.2158, 0.0967, 0.0041], ["O", 0.1912, 0.8327, 0.5278], ["B", 0.8869, 0.2409, 0.506], ["B", 0.8351, 0.8469, 0.1273], ["O", 0.7349, 0.3185, 0.8426], ["Nb", 0.9402, 0.0811, 0.7117], ["O", 0.5412, 0.164, 0.2741], ["O", 0.7069, 0.5109, 0.9411], ["O", 0.0806, 0.2754, 0.8975], ["Nb", 0.4114, 0.5328, 0.1229], ["B", 0.7205, 0.9998, 0.8043], ["O", 0.7428, 0.7567, 0.9224], ["O", 0.2427, 0.5411, 0.0762], ["B", 0.4563, 0.1275, 0.2137], ["B", 0.4375, 0.5359, 0.7799], ["Nb", 0.3942, 0.5524, 0.5277], ["Nb", 0.0646, 0.9431, 0.4733], ["O", 0.0121, 0.2692, 0.0771], ["B", 0.868, 0.5688, 0.4217], ["O", 0.7527, 0.3927, 0.6641], ["O", 0.1845, 0.899, 0.1486], ["Nb", 0.8004, 0.5924, 0.1794], ["B", 0.1829, 0.405, 0.4908], ["B", 0.3112, 0.2992, 0.1692], ["O", 0.6874, 0.3251, 0.0623], ["B", 0.0505, 0.4773, 0.3403], ["O", 0.1, 0.6933, 0.1607], ["O", 0.9814, 0.2928, 0.5406], ["O", 0.3637, 0.1932, 0.1564], ["O", 0.3474, 0.7009, 0.4837], ["O", 0.6619, 0.6328, 0.1307], ["O", 0.7601, 0.2507, 0.2322], ["O", 0.3949, 0.1569, 0.5108], ["O", 0.3742, 0.3848, 0.1852], ["O", 0.1773, 0.3247, 0.5731], ["O", 0.2408, 0.0355, 0.5401], ["O", 0.7475, 0.0799, 0.4018], ["O", 0.3833, 0.8934, 0.0363], ["O", 0.6018, 0.381, 0.3211], ["Nb", 0.2312, 0.68, 0.8475], ["O", 0.5675, 0.5712, 0.5602], ["O", 0.8764, 0.7548, 0.1945], ["Nb", 0.6672, 0.2298, 0.3571], ["Nb", 0.6121, 0.376, 0.93], ["O", 0.2214, 0.9963, 0.8085], ["O", 0.9363, 0.565, 0.8224], ["O", 0.4953, 0.4673, 0.02], ["O", 0.7412, 0.9482, 0.9011], ["O", 0.3698, 0.8329, 0.6211], ["O", 0.8489, 0.2183, 0.721], ["O", 0.7301, 0.8611, 0.0775], ["O", 0.1984, 0.08, 0.2452], ["O", 0.8993, 0.945, 0.4773], ["O", 0.0816, 0.6486, 0.9323], ["O", 0.4894, 0.2299, 0.6631], ["O", 0.0115, 0.0688, 0.8443], ["O", 0.3057, 0.2, 0.813], ["B", 0.6926, 0.8604, 0.964], ["B", 0.1069, 0.1257, 0.2985], ["O", 0.0377, 0.4961, 0.2282], ["O", 0.1915, 0.31, 0.1593], ["O", 0.6205, 0.0634, 0.7709], ["O", 0.383, 0.5391, 0.6781], ["B", 0.4756, 0.9313, 0.9671], ["O", 0.522, 0.2522, 0.8923], ["B", 0.7522, 0.3379, 0.1577], ["B", 0.3074, 0.7868, 0.5427], ["Nb", 0.2809, 0.0193, 0.1283], ["B", 0.0837, 0.2668, 0.6012], ["O", 0.9841, 0.5342, 0.4122], ["O", 0.8123, 0.9975, 0.73], ["O", 0.5785, 0.2284, 0.4903], ["O", 0.2469, 0.4923, 0.5107], ["B", 0.4909, 0.2076, 0.5547], ["O", 0.9261, 0.9199, 0.1204], ["O", 0.1342, 0.4009, 0.3867], ["Nb", 0.0478, 0.8311, 0.1982], ["B", 0.3421, 0.083, 0.573], ["O", 0.2007, 0.79, 0.7436]]}, "run_times": ["r²SCAN and HSE06 on the channel's crystal in our DFT code (8 atoms): 8 s on 16 vCPUs (Intel Xeon).", "melt, quench and vibrations of the glass with PET-MAD, 6 runs (116 atoms): 2,376 to 4,167 s each on 4 vCPUs (AMD EPYC).", "r²SCAN relaxation of the glass in our DFT code, 6 runs (116 atoms): 283 to 1,138 s each on 16 vCPUs (AMD EPYC, Intel Xeon).", "levels of the glass in our DFT code, once with HSE06 and twice with dielectric-dependent PBE0, 6 runs (116 atoms): 295 to 1,042 s each on 16 vCPUs (AMD EPYC, Intel Xeon).", "melt and quench of the insulator on the channel with PET-MAD, 10 runs (290 atoms): 1,034 to 2,126 s each on 16 vCPUs (AMD EPYC, Intel Xeon).", "r²SCAN relaxation of the stack in our DFT code, 10 runs (386 atoms): 298 to 836 s each on 16 vCPUs (AMD EPYC, Intel Xeon)."]}